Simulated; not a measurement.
{"formula": "CsRb2CrH6", "space_group": "Fm-3m", "property": "refractive index and optical absorption", "method": {"name": "r²SCAN by independent particles, moved to HSE06's gap, without excitons, local fields, phonons or spin–orbit coupling", "program": "dft", "known_error": "We have no test on magnets, and in our tests on 54 other crystals with direct gaps over 1.2 eV, it missed the refractive index measured below the gap by 3% on average."}, "notes": ["In a magnet one shift for all transitions is crude, and those within an ion's own shell, which colour many such crystals, are missing. Its magnetic order, with its orbitals, has less symmetry than the given structure, and so adds to any difference between polarisations. Domains, or warmth, would average that part out.", "HSE06 can open a false gap in a magnetic chalcogenide, pnictide or intermetallic compound of V, Cr, Fe, Co or Ni that is really a metal, or make a real gap far too wide: in one of our tests three times the measured one.", "The onsets share the error of HSE06's gap. In our tests on 44 magnetic insulators of 3d metals, HSE06 missed the measured gap, mostly an edge of absorption, by 0.7 eV on average, and was usually too wide.", "The remaining notes are on the crystal's structure and ground state.", "r²SCAN can choose the wrong magnetic order, or give one to a crystal that really has none."], "caution": "Some of these results are doubtful; see the notes after them.", "values": {"refractive_index_at_long_wavelengths": 1.71, "electronic_permittivity": 2.91, "refractive_index_at_589_nm": 1.74, "abbe_number": 29, "onset_of_direct_absorption_at_1_per_μm_eV": 4.64, "onset_above_band_gap_eV": 0.25, "onset_of_direct_absorption_at_10_per_μm_eV": 5.64, "direct_absorption_at_589_nm_per_μm": 0, "efficiency_of_an_ideal_solar_cell_0.5_μm_thick_by_direct_absorption_percent": 0.0}, "structure": {"cell": {"a": 9.052}, "sites": [["Cs", "4a", 0, 0, 0], ["Rb", "8c", 0.25, 0.25, 0.25], ["Cr", "4b", 0.5, 0.5, 0.5], ["H", "24e", 0.3081, 0, 0]], "relaxed_in": "r²SCAN", "starting_structure": "a calculated one from the Alexandria database"}, "ground_state": {"method": "r²SCAN", "program": "dft", "energy_above_hull_meV_per_atom": 35, "magnetic_order": "antiferromagnetic"}, "notes_on_the_results": {"notes": ["Every transition is moved up by 1.54 eV, which makes the least direct gap 4.39 eV, as in HSE06. That is also its band gap.", "The transition across r²SCAN's least direct gap is forbidden or nearly so: its Kane energy 2|p|²/m is under 0.01 eV. The first transition at that point whose mean Kane energy is 1 eV or more lies 0.94 eV higher.", "Some polarisation reaches 1 per μm at 4.58 eV, and at 4.79 eV all of them do, a spread of 0.21 eV.", "Up to 11 eV, the mean ε₂, smoothed by 0.1 eV, has peaks of 8.3 at 6.6 eV, 4.2 at 7.7 eV and 2.4 at 9.6 eV.", "The order of its spins splits polarisations that the given structure makes alike, so the spread of the onsets is unsure, and the birefringence may owe something to that order.", "The remaining notes are on the crystal's structure and ground state.", "The crystal's relaxation began in space group Pmmn with 20 atoms in the primitive cell, and ended within 0.03 Å of the higher symmetry of space group Fm-3m.", "Without a U, the gap in r²SCAN of a compound with moments on an open d shell can be several times too narrow."]}, "run_times": {"this_property": ["HSE06 single point with band energies (20 atoms, 24 k-points, bands at 2 k-points, spin-polarised): 21 s on 16 vCPUs (Intel Xeon).", "r²SCAN single point with independent-particle optics (20 atoms, 96 k-points, 48-point k-mesh for the optics, 130 bands, k·p interpolation between the k-points, spin-polarised): 80 s on 16 vCPUs (Intel Xeon).", "r²SCAN single point with independent-particle optics (20 atoms, 96 k-points, 1 k-point for the optics, 46 empty bands, spin-polarised): 25 s on 16 vCPUs (Intel Xeon).", "Together these used 34 vCPU-minutes."]}}